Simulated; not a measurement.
{"formula": "MoSe2", "space_group": "P6_3/mmc", "property": "a dopant's or impurity's charge states, levels and formation energy", "of": {"defect": "interstitial Zn"}, "series": ["Guests between the atoms in MoSe2 (P6_3/mmc)", "Zn between the atoms in different crystals"], "results": {"r²SCAN+rVV10": {"method": {"name": "r²SCAN+rVV10 supercell at one k-point, searched from several starting structures in PBEsol, corrected for its size, and set against HSE06's band edges, with the energies of the states that are stable or nearly so from a larger supercell of 114 atoms at four k-points", "program": "VASP 6.6.1 for the supercells and the alignment of the band edges, and our DFT code for the host's permittivities, gap in HSE06 and competing phases, with our own scripts for the search, the relaxations and the size correction", "known_error": "As it's run here, against 10 measured levels of interstitials (all in Si or Ge), this method was 0.08 eV off on average, or 7% of the gap (18% at worst), where guessing mid-gap is 27% off. Any that it didn't find in the gap (2) count as at its edge. That passed our mark. The tests of the method as it's run here weren't blind: the calculation, and our rules for which values count, were refined after results on those cases had been seen, though nothing was fitted to them. Formation energies were checked only for 8 interstitial 3d metals in Si, and were 0.43 eV (16%) from measured ones on average, and mostly too low.", "formation_energies": "They are VASP's, all lowered by 0.05 eV, which is our DFT code's difference from it on single points at a charge of +1, each with its own elements. That is because VASP's PAW files here are lighter."}, "values": {"host_band_gap_in_HSE06_eV": 1.39, "stable_charges": [2, 1, 0], "further_charges_may_be_stable": true, "transition_levels": [{"charges": "+2/+1", "above_valence_band_eV": 0.42, "below_conduction_band_eV": 0.97}, {"charges": "+1/0", "above_valence_band_eV": 0.75, "below_conduction_band_eV": 0.65}], "formation_energy_with_fermi_level_at_valence_band_top_eV": {"+2": 0.97, "+1": 1.4, "0": 2.15}, "formation_energy_with_fermi_level_in_mid_gap_eV": 2.09, "growth_for_these_energies": {"favours_the_defect": "most", "chemical_potentials_from_elements_at_0_K_eV": {"Zn": -0.52}, "in_equilibrium_with": ["elemental Mo", "solid ZnSe from the Materials Project"]}, "unpaired_electrons": {"+2": 0, "+1": 1, "0": 0}, "capture_of_a_carrier": {"check_of_the_relaxation_energy": {"method": "r²SCAN+rVV10 in VASP, on its own structures, corrected for each cell's size", "in_the_first_supercell_at_one_k_point_eV": 0.03, "in_114_atoms_with_four_k_points_eV": 0.02}, "charge_before": 0, "captures": "hole", "zero_phonon_line_eV": 0.75, "relaxation_energy_eV": 0.03, "mean_phonon_energy_meV": null, "huang_rhys_factor": null, "classical_barrier_to_nonradiative_capture_eV": null, "emission_peak_if_radiative_eV": 0.72, "emission_width_at_300_K_eV": 0.09}}, "bader_charges": {"method": "Bader's partition of r²SCAN+rVV10's density in our DFT code, on VASP's structures and spins, in units of e. They are usually much smaller than formal charges.", "by_the_cell's_charge": {"+2": {"guest": 0.92, "nearest_neighbours": [{"element": "Se", "count": 6, "mean_charge": -0.61, "in_the_perfect_crystal": -0.53}]}, "+1": {"guest": 0.78, "nearest_neighbours": [{"element": "Se", "count": 6, "mean_charge": -0.61, "in_the_perfect_crystal": -0.53}]}, "0": {"guest": 0.64, "nearest_neighbours": [{"element": "Se", "count": 6, "mean_charge": -0.6, "in_the_perfect_crystal": -0.53}]}}}, "second_code": {"method": "Our DFT code repeated the stable states in r²SCAN+rVV10 as single points on VASP's structures and spins, with its own PAW files and its own energies of the elements. It then searched each for a lower electronic state, with the spin free and the atoms held. The structures, the band edges, any change in a larger supercell and any hydrogen-like estimate are taken from the first calculation, so those aren't checked.", "levels_above_valence_band": {"(+2/+1)": {"VASP_eV": 0.42, "dft_eV": 0.44, "difference_as_percent_of_the_gap": 1.3}, "(+1/0)": {"VASP_eV": 0.75, "dft_eV": 0.77, "difference_as_percent_of_the_gap": 1.2}}, "formation_energy_from_the_elements_in_mid_gap": {"VASP_eV": 1.62, "dft_eV": 1.57, "difference_as_percent": -3.4}, "search_by_charge": {"+2": "It found no state more than 0.05 eV lower.", "+1": "It found no state more than 0.05 eV lower.", "0": "It found no state more than 0.05 eV lower."}}, "g0w0": {"method": "Our DFT code ran G₀W₀ from r²SCAN, without spin–orbit coupling, on the host's own cell, with a k-mesh of 5×5×2, and on the defect's closed shells, with the supercell's 54 sites and one k-point. A closed shell's quasiparticle gives the level with the atoms held, and our own code corrects that for the cell's size, taking its charge as a point. It also adds the change that treating the layers as dielectric slabs makes to r²SCAN+rVV10's level in that cell. VASP's energy of the relaxation that follows is added where an electron leaves, and subtracted where one arrives. A level that takes several electrons at once is the mean of its steps. These levels weren't converged in the cell's size or checked against measurements, and a d or f level can depend strongly on the functional from which G₀W₀ starts.", "host's_gap_eV": 1.3, "levels": {"(+2/+1)": {"r²SCAN+rVV10's_level_as_percent_of_HSE06's_gap": 30, "G₀W₀'s_level_above_its_valence_band_eV": 0.34, "as_percent_of_its_gap": 26, "steps": [{"from_charge": 2, "to_charge": 1, "G₀W₀'s_level_with_the_atoms_held_eV": 0.42, "r²SCAN+rVV10's_relaxation_energy_eV": 0.03, "change_in_a_larger_supercell_eV": -0.06}]}, "(+1/0)": {"r²SCAN+rVV10's_level_as_percent_of_HSE06's_gap": 54, "G₀W₀'s_level_above_its_valence_band_eV": 0.68, "as_percent_of_its_gap": 52, "steps": [{"from_charge": 0, "to_charge": 1, "G₀W₀'s_level_with_the_atoms_held_eV": 0.69, "r²SCAN+rVV10's_relaxation_energy_eV": 0.03, "change_in_a_larger_supercell_eV": -0.04}]}}}}, "HSE06": {"method": {"name": "HSE06 supercell at one k-point, with the atoms relaxed from where r²SCAN+rVV10 left them after a search in PBEsol, and corrected for its size, with r²SCAN+rVV10's changes of energy in a larger supercell of 114 atoms at four k-points", "program": "Our DFT code, after the semilocal runs in VASP 6.6.1, with our own scripts for the search, the relaxations and the size correction", "known_error": "As it's run here, against 9 measured levels of interstitials (all in Si or Ge), this method was 0.13 eV off on average, or 12% of the gap (28% at worst), where guessing mid-gap is 26% off. Any that it didn't find in the gap (2) count as at its edge. That missed our pass mark, since it lacked over a fifth of the levels. It gave no value for 1 more. The tests of the method as it's run here weren't blind: the calculation, and our rules for which values count, were refined after results on those cases had been seen, though nothing was fitted to them."}, "values": {"host_band_gap_eV": 1.41, "stable_charges": [2, 1, 0], "further_charges_may_be_stable": true, "transition_levels": [{"charges": "+2/+1", "above_valence_band_eV": 0.46, "below_conduction_band_eV": 0.96}, {"charges": "+1/0", "above_valence_band_eV": 0.79, "below_conduction_band_eV": 0.62}], "capture_of_a_carrier": {"check_of_the_relaxation_energy": {"method": "r²SCAN+rVV10 in VASP, on its own structures, corrected for each cell's size", "in_the_first_supercell_at_one_k_point_eV": 0.03, "in_114_atoms_with_four_k_points_eV": 0.02}, "charge_before": 0, "captures": "hole", "zero_phonon_line_eV": 0.79, "relaxation_energy_eV": 0.03, "mean_phonon_energy_meV": null, "huang_rhys_factor": null, "classical_barrier_to_nonradiative_capture_eV": null, "emission_peak_if_radiative_eV": 0.77, "emission_width_at_300_K_eV": 0.09}}}, "DD-RSH-CAM": {"method": {"name": "DD-RSH-CAM supercell at one k-point, with the atoms relaxed from where r²SCAN+rVV10 left them after a search in PBEsol, and corrected for its size, with r²SCAN+rVV10's changes of energy in a larger supercell of 114 atoms at four k-points", "program": "Our DFT code, after the semilocal runs in VASP 6.6.1, with our own scripts for the search, the relaxations and the size correction", "known_error": "As it's run here, against 9 measured levels of interstitials (all in Si or Ge), this method was 0.23 eV off on average, or 20% of the gap (54% at worst), and mostly too high, where guessing mid-gap is 26% off. Any that it didn't find in the gap (2) count as at its edge. That missed our pass mark, since it lacked over a fifth of the levels. It gave no value for 1 more. The tests of the method as it's run here weren't blind: the calculation, and our rules for which values count, were refined after results on those cases had been seen, though nothing was fitted to them."}, "values": {"host_band_gap_eV": 1.38, "stable_charges": [2, 1, 0], "further_charges_may_be_stable": true, "transition_levels": [{"charges": "+2/+1", "above_valence_band_eV": 0.46, "below_conduction_band_eV": 0.93}, {"charges": "+1/0", "above_valence_band_eV": 0.79, "below_conduction_band_eV": 0.6}], "capture_of_a_carrier": {"check_of_the_relaxation_energy": {"method": "r²SCAN+rVV10 in VASP, on its own structures, corrected for each cell's size", "in_the_first_supercell_at_one_k_point_eV": 0.03, "in_114_atoms_with_four_k_points_eV": 0.02}, "charge_before": 0, "captures": "hole", "zero_phonon_line_eV": 0.79, "relaxation_energy_eV": 0.02, "mean_phonon_energy_meV": null, "huang_rhys_factor": null, "classical_barrier_to_nonradiative_capture_eV": null, "emission_peak_if_radiative_eV": 0.76, "emission_width_at_300_K_eV": 0.08}}}}, "agreement": "The functionals r²SCAN+rVV10, HSE06 and DD-RSH-CAM agree that this defect can turn positive (a donor level), and that it is stable at a charge of +2, +1 and 0. A level counts here however deep it is, and needn't dope the crystal. Further charges may be stable in each. Of the levels that can be compared, (+2/+1) differs most: r²SCAN+rVV10, HSE06 and DD-RSH-CAM put it 30%, 33% and 33% of the way up their gaps, and differ by 3% of the gap. These results aren't independent: the hybrids start from r²SCAN+rVV10's structures and spins, or from each other's, and try no other charge, and r²SCAN+rVV10 takes HSE06's band edges.", "formation_energy_from_the_elements_in_mid_gap": {"about": "The guest comes from its element at 0 K, and any atom that it replaces returns to its own, so no compound limits their chemical potentials. The Fermi level is in the middle of HSE06's gap, and each method has its own lowest charge there. The elements have r²SCAN's structures and magnetic orders in each method, but for weak moments and moves worth under 0.05 eV, and any change that r²SCAN found in a larger supercell is added in each. Unless it's noted otherwise, the r²SCAN and rev-vdW-DF2 values are VASP's, shifted by our DFT code's difference from it on single points in r²SCAN. The HSE06 value comes from the same code and supercells as its levels, with no dispersion forces. The rev-vdW-DF2 value comes from single points in VASP on r²SCAN's structures and spins, at each charge within 0.5 eV of the lowest in r²SCAN. HSE06's and rev-vdW-DF2's formation energies haven't been checked against measurements. The charge in mid-gap is +1 in r²SCAN+rVV10, +1 in HSE06, 0 in rev-vdW-DF2.", "r²SCAN+rVV10": {"program": "VASP, shifted towards our DFT code", "charge": 1, "energy_eV": 1.57}, "HSE06": {"program": "our DFT code", "charge": 1, "energy_eV": 1.75, "by_charge_with_fermi_level_at_valence_band_top_eV": {"+2": 0.58, "+1": 1.04, "0": 1.83}}, "rev-vdW-DF2": {"program": "VASP, shifted towards our DFT code", "charge": 0, "energy_eV": 1.51}, "agreement": {"on_the_sign": "they agree", "spread_eV": 0.24, "spread_as_percent_of_the_mean_size": 15}}, "explaining_quantities": {"about": "These are for the first supercell, and the charges that came out stable, except those whose energy is only an estimate. Each functional relaxes from the last one's structure, and stops once it's predicted to gain under 8 meV more (16 in r²SCAN, after its first step), so distances may be a few hundredths of an Å off its own minimum, or still the last one's. One k-point can split bonds that should be equal, by as much as 6% for a soft centre in a narrow gap, and so a splitting of that size doesn't show a real distortion. A guest's move off its site may be false too. Orbitals are Kohn–Sham ones at the supercell's one k-point, which misses the band edges, and count from that functional's own valence-band top with no correction for the cell's charge, so they aren't transition levels. The nearest atoms needn't all be bonded.", "host_band_edges_on_r²SCAN+rVV10's_structure_with_the_mean_potentials_aligned": {"r²SCAN+rVV10": {"valence_band_top_eV": 0.0, "conduction_band_bottom_eV": 0.98}, "HSE06": {"valence_band_top_eV": -0.24, "conduction_band_bottom_eV": 1.15}}, "host_static_permittivity_in_r²SCAN_principal_values": [6.8, 16.4, 16.4], "r²SCAN+rVV10": {"moments_and_shares": "within VASP's atomic spheres", "by_charge": {"+2": {"no_atom_moved_in_this_functional": true, "nearest_atoms_Å": {"Se": [2.55, 2.55, 2.55, 2.56, 2.57, 2.57]}, "largest_move_of_a_host_atom_Å": 0.1, "the_cell's_moment_μB": 0, "highest_filled_orbital": {"eV": -0.22, "percent_on_the_guest": 0}, "lowest_empty_orbital": {"eV": 0.58, "percent_on_the_guest": 13}}, "+1": {"no_atom_moved_in_this_functional": true, "nearest_atoms_Å": {"Se": [2.56, 2.57, 2.57, 2.57, 2.57, 2.58]}, "largest_move_of_a_host_atom_Å": 0.1, "the_cell's_moment_μB": 1, "moment_on_the_guest_μB": 0.13, "highest_filled_orbital": {"eV": 0.49, "percent_on_the_guest": 14}, "lowest_empty_orbital": {"eV": 0.68, "percent_on_the_guest": 13}}, "0": {"nearest_atoms_Å": {"Se": [2.57, 2.57, 2.58, 2.58, 2.59, 2.59]}, "largest_move_of_a_host_atom_Å": 0.11, "the_cell's_moment_μB": 0, "highest_filled_orbital": {"eV": 0.59, "percent_on_the_guest": 13}, "lowest_empty_orbital": {"eV": 1.2, "percent_on_the_guest": 0}}}}, "HSE06": {"moments_and_shares": "Hirshfeld's and Voronoi's, in our DFT code", "by_charge": {"+2": {"no_atom_moved_in_this_functional": true, "nearest_atoms_Å": {"Se": [2.57, 2.57, 2.57, 2.58, 2.58, 2.58]}, "largest_move_of_a_host_atom_Å": 0.1, "the_cell's_moment_μB": 0, "highest_filled_orbital": {"eV": -0.24, "percent_on_the_guest": 0}, "lowest_empty_orbital": {"eV": 0.98, "percent_on_the_guest": 15}}, "+1": {"no_atom_moved_in_this_functional": true, "nearest_atoms_Å": {"Se": [2.58, 2.58, 2.58, 2.59, 2.59, 2.6]}, "largest_move_of_a_host_atom_Å": 0.1, "the_cell's_moment_μB": 1, "moment_on_the_guest_μB": 0.15, "highest_filled_orbital": {"eV": 0.62, "percent_on_the_guest": 16}, "lowest_empty_orbital": {"eV": 1.1, "percent_on_the_guest": 15}}, "0": {"no_atom_moved_in_this_functional": true, "nearest_atoms_Å": {"Se": [2.58, 2.59, 2.59, 2.6, 2.6, 2.61]}, "largest_move_of_a_host_atom_Å": 0.11, "the_cell's_moment_μB": 0, "highest_filled_orbital": {"eV": 0.75, "percent_on_the_guest": 16}, "lowest_empty_orbital": {"eV": 1.65, "percent_on_the_guest": 1}}}}, "DD-RSH-CAM": {"moments_and_shares": "Hirshfeld's and Voronoi's, in our DFT code", "by_charge": {"+2": {"no_atom_moved_in_this_functional": true, "nearest_atoms_Å": {"Se": [2.56, 2.57, 2.57, 2.58, 2.58, 2.58]}, "largest_move_of_a_host_atom_Å": 0.1, "the_cell's_moment_μB": 0, "highest_filled_orbital": {"eV": -0.22, "percent_on_the_guest": 0}, "lowest_empty_orbital": {"eV": 1.01, "percent_on_the_guest": 14}}, "+1": {"no_atom_moved_in_this_functional": true, "nearest_atoms_Å": {"Se": [2.57, 2.58, 2.58, 2.59, 2.59, 2.59]}, "largest_move_of_a_host_atom_Å": 0.1, "the_cell's_moment_μB": 1, "moment_on_the_guest_μB": 0.14, "highest_filled_orbital": {"eV": 0.6, "percent_on_the_guest": 15}, "lowest_empty_orbital": {"eV": 1.12, "percent_on_the_guest": 14}}, "0": {"no_atom_moved_in_this_functional": true, "nearest_atoms_Å": {"Se": [2.58, 2.59, 2.59, 2.6, 2.6, 2.61]}, "largest_move_of_a_host_atom_Å": 0.11, "the_cell's_moment_μB": 0, "highest_filled_orbital": {"eV": 0.72, "percent_on_the_guest": 15}, "lowest_empty_orbital": {"eV": 1.62, "percent_on_the_guest": 1}}}}}, "structure": {"host": {"relaxed_in": "r²SCAN+rVV10", "relaxed_by": "our DFT code", "cell": {"a": 3.305, "c": 13.093}, "sites": [["Mo", "2c", "1/3", "2/3", 0.25], ["Se", "4f", "1/3", "2/3", 0.6234]], "starting_structure": "a calculated one from the Materials Project"}, "defect_in_r²SCAN+rVV10": {"supercell_vectors_Å": [[9.916, 0.0, 0.0], [4.958, 8.588, 0.0], [0.0, 0.0, 13.093]], "the_16_nearest_atoms_from_the_guest_by_charge_Å": {"+2": [["Se", 0.02, -1.9, 1.71], ["Se", -1.63, 0.97, 1.7], ["Se", -1.64, -0.95, -1.72], ["Se", 0.01, 1.91, -1.71], ["Se", 1.66, -0.95, -1.71], ["Se", 1.66, 0.96, 1.71], ["Mo", -1.65, -0.95, 3.35], ["Mo", -1.65, 0.97, -3.36], ["Mo", 0.02, -1.91, -3.36], ["Mo", 1.67, -0.95, 3.35], ["Mo", 0.01, 1.93, 3.35], ["Mo", 1.68, 0.97, -3.35], ["Se", -3.29, -1.89, 1.67], ["Se", -3.3, 1.91, -1.68], ["Se", 0.01, -3.82, -1.68], ["Se", 3.32, -1.89, 1.67]], "+1": [["Se", 0.01, -1.91, 1.71], ["Se", 0.01, 1.92, -1.71], ["Se", -1.65, 0.97, 1.71], ["Se", -1.66, -0.96, -1.71], ["Se", 1.67, -0.96, -1.71], ["Se", 1.67, 0.97, 1.71], ["Mo", -1.66, -0.95, 3.35], ["Mo", -1.65, 0.96, -3.35], ["Mo", 0.01, -1.91, -3.35], ["Mo", 1.66, -0.95, 3.35], ["Mo", 0.0, 1.92, 3.35], ["Mo", 1.67, 0.96, -3.35], ["Se", -3.3, -1.9, 1.68], ["Se", -3.3, 1.91, -1.68], ["Se", 3.31, -1.9, 1.68], ["Se", 0.01, -3.82, -1.68]], "0": [["Se", 0.0, -1.92, 1.7], ["Se", 0.01, 1.93, -1.71], ["Se", -1.67, 0.97, 1.71], ["Se", 1.68, -0.96, -1.71], ["Se", -1.68, -0.97, -1.71], ["Se", 1.69, 0.98, 1.71], ["Mo", 1.66, -0.95, 3.35], ["Mo", 0.01, 1.92, 3.35], ["Mo", -1.66, -0.95, 3.35], ["Mo", -1.65, 0.96, -3.35], ["Mo", 0.0, -1.91, -3.35], ["Mo", 1.67, 0.96, -3.36], ["Se", -3.3, -1.9, 1.68], ["Se", -3.3, 1.91, -1.68], ["Se", 3.31, -1.9, 1.68], ["Se", 0.01, -3.82, -1.68]]}}}, "notes": {"on all the methods": ["Charges from +2 to 0 were calculated, in a supercell of 54 atoms whose images lie 9.9 Å apart. There, at one mean-value k-point, away from Γ, VASP relaxed 36 defect structures with PBEsol, and then, with r²SCAN+rVV10, the best at each charge that the defect held. A relaxation stops, often at its first step in the second functional, once it is predicted to gain under 4 meV more in the first or 8 meV in the second (16 after its first step), and that gain is counted. One that runs out of steps may have up to 50 meV left. The size correction (after Kumagai and Oba) uses a static permittivity of 6.8 to 16.4 by axis. That correction takes the crystal as uniform, and served for the search's comparisons of sites, structures and spins in PBEsol and r²SCAN+rVV10, and for relaxation energies. For the formation energies and levels it was then replaced, in each functional and supercell, by a like correction for a Gaussian charge in a stack of dielectric slabs, one for each layer, with 0.6 Å of vacuum between them and the same overall permittivities. That includes a dipole across the nearest gap between layers, whose size was matched to the far atoms' potentials. None of the tests against measurements used the slabs. Of the structures in PBEsol, 28 began from random places, at charges of +2, +1 and 0. Where PBEsol left other forms near the best there, the lowest few were relaxed in r²SCAN+rVV10 too. That stage found no clearly lower state that is counted.", "Each layer's mean position in its plane was held, since in a supercell one defect can make whole layers slide, as it couldn't in a large crystal. No run was made at a negative charge, since the search stops where PBEsol shows no level of the defect's own for more electrons, so such a state isn't ruled out.", "Only its likeliest places and some random ones were calculated, so a lower one may have been missed.", "A guest that takes a host atom's site, and leaves that atom between the others, can count as this defect too, but the search often misses such forms. The values aren't compared with those of the two as separate defects, which may cost less.", "Only the nearest neighbours are listed, so longer bonds may be left out.", "Every value leaves out spin–orbit coupling, which in r²SCAN+rVV10 hardly changes the host's gap.", "The host was relaxed with its symmetry kept. On a coarser k-mesh that both codes took, VASP's gap with the supercell's PAW files differs from our DFT code's in HSE06 by −0.001 eV (−0.1%), and in DD-RSH-CAM by +0.014 eV (+1.0%).", "DD-RSH-CAM's share of exact exchange comes from the electronic permittivity in r²SCAN, and wasn't made self-consistent. Fitted to the screening in the random-phase approximation on r²SCAN's bands, its inverse range is 1.35 Å⁻¹.", "The search can still miss a lower structure. In 91 settled defects of a random sample, twelve further random starting structures at each charge that they held lowered the least energy at some Fermi level by over 0.1 eV in 11, in r²SCAN's first supercell. The median of those falls was 0.4 eV (17% of the gap), and the largest 1.9 eV. Counting unstable charges too, 27 of 424 states fell by over 0.1 eV. This record's values include no such further random structures.", "To scale any error here, 0.1 eV is 7.2% of this crystal's gap in HSE06. The tests and other runs of ours that the methods' notes cite mostly used earlier builds of the programs."], "on r²SCAN+rVV10": ["Aligned by the mean electrostatic potential, HSE06's valence-band top lies 0.24 eV below r²SCAN+rVV10's, and its conduction-band bottom 0.18 eV above r²SCAN+rVV10's, whose gap is 0.98 eV with the supercell's settings. Unless it is said below, a deep level stays put while those edges move, so its depth changes by that edge's shift.", "With r²SCAN+rVV10, VASP also relaxed the states that are stable or nearly so in a larger supercell, of 114 atoms whose images lie 14.4 Å apart, and corrected them likewise. That changed their energies by +0.02 eV at +2, −0.04 eV at +1 and −0.07 eV at 0. In that cell they and the perfect crystal were last relaxed with four k-points in place of one, which by itself changed their energies by up to 0.02 eV. The results include those changes, while the structures and the relaxation that follows a capture are the first cell's. Any other charge takes the change of the nearest one that was repeated. Counting from the valence-band top, the first cell alone gave (+2/+1) at 0.48 eV; (+1/0) at 0.78 eV.", "At a charge of +2, it has 6 Se at 2.56 Å. At a charge of +1, with one unpaired electron and 79% of the atoms' spin on six Mo and one Zn, it has 6 Se at 2.57 Å. At a charge of 0, it has 6 Se at 2.57 to 2.59 Å.", "From its element at 0 K, whatever else that would form, it costs 0.52 eV less.", "At a charge of 0 the defect can capture a hole from the valence-band top, which frees 0.75 eV. The atoms then move, by 0.9 amu^½ Å in mass-weighted distance, and give 0.03 eV to phonons, so the emission peaks at 0.72 eV. They relax too little within the cell for the phonons' energy to be told from noise, but by a classical estimate the band is 0.09 eV wide at half its height at 300 K. As it came, that energy is 20 meV, for a Huang–Rhys factor of 1.3, which is only for information. The two states' parabolas cross 4.7 eV up, which is the classical barrier to capture without light. Any error in HSE06's gap passes into these energies. With so little relaxation the barrier can't be told from noise either. In our tests of an earlier version of this method in GaN, emission peaks were 0.15 to 0.9 eV too low, or 4 to 26% of its gap.", "The chemical potentials rest on energies at 0 K in r²SCAN+rVV10, by our DFT code, of the elements, the host and any competing phases, each relaxed within its symmetry and searched for lower magnetic states in small cells. Those phases were picked from lists of known and predicted crystals by earlier calculations and learned potentials' estimates, so one may have been missed. Unmeasured cells that seem to be only the host with a little of the guest weren't counted."], "on HSE06": ["Our DFT code then relaxed the perfect cell and three of the defect's structures in HSE06, on the same lattice but without dispersion forces. The perfect cell's atoms moved by up to 0.02 Å, which gained 0.16 eV, and the defect's structures were given the same moves beforehand. The valence-band top and the gap of 1.41 eV are HSE06's by our DFT code for the crystal's own cell, whose atoms were relaxed likewise, but on a k-mesh and with its symmetry kept. That widened the gap by 0.02 eV.", "At each structure's end our DFT code searched for a lower electronic state, with the net spin free. The atoms were held in that search, so it can miss a state that is lower only once they have moved. For the states that count it found none more than 0.03 eV lower.", "With r²SCAN+rVV10, VASP also relaxed the states that are stable or nearly so in a larger supercell, of 114 atoms whose images lie 14.4 Å apart, and corrected them likewise. That changed their energies by +0.02 eV at +2, −0.04 eV at +1 and −0.07 eV at 0. In that cell they and the perfect crystal were last relaxed with four k-points in place of one, which by itself changed their energies by up to 0.02 eV. HSE06 wasn't run in that cell, and its energies at those charges are given the same changes. Any other charge takes the change of the nearest one that was repeated.", "As the Fermi level rises through the gap, the defect's charge goes from +2 to +1, then 0. (+2/+1) lies 0.46 eV above the valence-band top and 0.96 eV below the conduction-band bottom. (+1/0) lies 0.79 eV above the valence-band top and 0.62 eV below the conduction-band bottom. No negative state was found to be stable in the gap.", "Counting from the valence-band top, the study from r²SCAN+rVV10's energies, in HSE06's gap of 1.39 eV on r²SCAN's structure, has (+2/+1) at 0.42 eV; (+1/0) at 0.75 eV.", "At a charge of +2, it has 6 Se at 2.57 Å. At a charge of +1, with one unpaired electron and 69% of the atoms' spin on one Zn and six Mo, it has 6 Se at 2.59 Å. At a charge of 0, it has 6 Se at 2.58 to 2.61 Å.", "The defect's own relaxation in HSE06 gained 0.00 eV at +2, 0.00 eV at +1 and 0.00 eV at 0.", "At a charge of 0 the defect can capture a hole from the valence-band top, which frees 0.79 eV. The atoms then move, by 0.9 amu^½ Å in mass-weighted distance, and give 0.03 eV to phonons, so the emission peaks at 0.77 eV. They relax too little within the cell for the phonons' energy to be told from noise, but by a classical estimate the band is 0.09 eV wide at half its height at 300 K. As it came, that energy is 26 meV, for a Huang–Rhys factor of 1.0, which is only for information. The two states' parabolas cross 5.8 eV up, which is the classical barrier to capture without light. Any error in HSE06's gap passes into these energies. With so little relaxation the barrier can't be told from noise either. This hybrid's light, as it's calculated here, wasn't checked against measurement."], "on DD-RSH-CAM": ["Our DFT code then relaxed the perfect cell and three of the defect's structures in DD-RSH-CAM, on the same lattice but without dispersion forces. The perfect cell's atoms moved by up to 0.02 Å, which gained 0.14 eV, and the defect's structures were given the same moves beforehand. The valence-band top and the gap of 1.38 eV are DD-RSH-CAM's by our DFT code for the crystal's own cell, whose atoms were relaxed likewise, but on a k-mesh and with its symmetry kept. That widened the gap by 0.02 eV. DD-RSH-CAM's share of exact exchange falls from 100% at short range to 8% at long range, which is the inverse of the crystal's electronic permittivity, and is half way between at 0.4 Å. Where a band edge is made of d levels whose shell isn't full, DD-RSH-CAM's gap can be far too wide: by 1 to 3 eV in the monoxides from MnO to NiO (Liu et al., 2020, J. Phys.: Condens. Matter 32, 015502). In our tests it is 0.7 eV too wide in TiO₂, whose shell is empty, and in LiCoO₂, whose cobalt has no moment, it is 6.5 eV where HSE06 gives 4.2.", "At each structure's end our DFT code searched for a lower electronic state, with the net spin free. The atoms were held in that search, so it can miss a state that is lower only once they have moved. For the states that count it found none more than 0.03 eV lower.", "With r²SCAN+rVV10, VASP also relaxed the states that are stable or nearly so in a larger supercell, of 114 atoms whose images lie 14.4 Å apart, and corrected them likewise. That changed their energies by +0.02 eV at +2, −0.04 eV at +1 and −0.07 eV at 0. In that cell they and the perfect crystal were last relaxed with four k-points in place of one, which by itself changed their energies by up to 0.02 eV. DD-RSH-CAM wasn't run in that cell, and its energies at those charges are given the same changes. Any other charge takes the change of the nearest one that was repeated.", "As the Fermi level rises through the gap, the defect's charge goes from +2 to +1, then 0. (+2/+1) lies 0.46 eV above the valence-band top and 0.93 eV below the conduction-band bottom. (+1/0) lies 0.79 eV above the valence-band top and 0.60 eV below the conduction-band bottom. No negative state was found to be stable in the gap.", "Counting from the valence-band top, the study from r²SCAN+rVV10's energies, in HSE06's gap of 1.4 eV, has (+2/+1) at 0.42 eV; (+1/0) at 0.75 eV. That puts (+2/+1) 0.97 eV and (+1/0) 0.64 eV below HSE06's conduction-band bottom.", "At a charge of +2, it has 6 Se at 2.57 Å. At a charge of +1, with one unpaired electron and 68% of the atoms' spin on six Mo and one Zn, it has 6 Se at 2.58 Å. At a charge of 0, it has 6 Se at 2.58 to 2.61 Å.", "The defect's own relaxation in DD-RSH-CAM gained 0.00 eV at +2, 0.00 eV at +1 and 0.00 eV at 0.", "At a charge of 0 the defect can capture a hole from the valence-band top, which frees 0.79 eV. The atoms then move, by 0.9 amu^½ Å in mass-weighted distance, and give 0.02 eV to phonons, so the emission peaks at 0.76 eV. They relax too little within the cell for the phonons' energy to be told from noise, but by a classical estimate the band is 0.08 eV wide at half its height at 300 K. As it came, that energy is 28 meV, for a Huang–Rhys factor of 0.8, which is only for information. The two states' parabolas cross 6.7 eV up, which is the classical barrier to capture without light. Any error in DD-RSH-CAM's gap passes into these energies. With so little relaxation the barrier can't be told from noise either. This hybrid's light, as it's calculated here, wasn't checked against measurement."]}, "run_times": ["HSE06 single point, with a search for lower states, in our DFT code, 2 runs (54 to 55 atoms): 386 to 709 s each on 8 vCPUs (AMD EPYC, Intel Xeon).", "HSE06 relaxation, with a search for lower states, in our DFT code, 4 runs (54 to 55 atoms): 465 to 1,253 s each on 8 vCPUs (AMD EPYC, Intel Xeon).", "HSE06 band edges of the host in our DFT code (6 atoms): 7 s on 16 vCPUs (AMD EPYC).", "HSE06 relaxation of the host's own cell in our DFT code (6 atoms): 10 s on 8 vCPUs (AMD EPYC).", "HSE06 band edges of the host in our DFT code (6 atoms): 25 s on 8 vCPUs (Intel Xeon).", "DD-RSH-CAM single point, with a search for lower states, in our DFT code, 2 runs (54 to 55 atoms): 515 to 1,775 s each on 8 vCPUs (AMD EPYC, Intel Xeon).", "DD-RSH-CAM relaxation, with a search for lower states, in our DFT code, 4 runs (54 to 55 atoms): 312 to 1,399 s each on 8 vCPUs (AMD EPYC, Intel Xeon).", "DD-RSH-CAM band edges of the host in our DFT code (6 atoms): 7 s on 16 vCPUs (AMD EPYC).", "DD-RSH-CAM relaxation of the host's own cell in our DFT code (6 atoms): 13 s on 8 vCPUs (AMD EPYC).", "DD-RSH-CAM band edges of the host in our DFT code (6 atoms): 30 s on 8 vCPUs (Intel Xeon).", "HSE06 single point of a reference in our DFT code (2 atoms): 15 s on 8 vCPUs (AMD EPYC).", "r²SCAN+rVV10 single point, with a search for lower states, in our DFT code, 4 runs (54 to 55 atoms): 118 to 185 s each on 8 vCPUs (AMD EPYC, Intel Xeon).", "r²SCAN+rVV10 single point of a reference in our DFT code (2 atoms): 4 s on 8 vCPUs (AMD EPYC).", "G₀W₀ of the host in our DFT code (6 atoms): 16 s on 16 vCPUs (AMD EPYC).", "G₀W₀ of a doped supercell in our DFT code, 2 runs (55 atoms): 87 to 92 s each on 16 vCPUs (AMD EPYC)."]}